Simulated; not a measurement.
{"formula": "UPd2Al3", "space_group": "P6/mmm", "property": "electric field gradients and quadrupole couplings", "method": {"name": "r²SCAN", "program": "our DFT code", "known_error": "In our tests on 74 crystals, none a known magnet or with a U, 83 quadrupole couplings lay typically 10% from the measured ones, but small ones can be far off, and in four salts with nearly degenerate d orbitals Fe's Mössbauer splittings were mostly 1.6 to 3 times too large."}, "notes": ["The gradients are for atoms at rest. Vzz is the tensor's principal value of largest size. A coupling is the size of eQVzz/h, for the isotope's tabulated quadrupole moment Q (Stone, IAEA, INDC(NDS)-0833, 2021).", "Spin–orbit coupling is left out, which can move the gradients at and beside U. In our tests it moved some heavy elements' by next to nothing, and Bi's in Bi₂Se₃ by over half.", "The gradient at Pd is what is left of large parts that cancel. In our repeats of gradients over 0.3 × 10²¹ V/m² that passed our other checks, our DFT code's and VASP's sizes differed by over a quarter at 3 of 36 sites of Pd and 12 of 55 of Pt.", "The gradients are those of the magnetic state, whose order, uneven filling of the orbitals or slight distortion can give a site a gradient or an asymmetry that the structure's symmetry forbids. Where it makes a site's atoms differ, the largest is given. An NQR line leaves out the hyperfine field of that order, which would split it.", "The remaining notes are on the crystal's structure and ground state.", "A partly filled 5f shell has several states in r²SCAN, and a calculation can end in one that is up to 0.1 eV per atom above the lowest, with another gap and another ranking of the magnetic orders. In our tests, r²SCAN's volumes for metals with moments on uranium ran from 4% too small to 7% too large.", "DFT can miss strong correlation in the 5f bands of uranium, so the real states at the Fermi level may be quite different.", "r²SCAN can give a metal moments that are too large, or that the real one lacks, and can choose the wrong order."], "caution": "Some of these results are doubtful; see the notes after them.", "values": {"sites": {"U": {"Vzz_1e21_V_per_m2": null}, "Pd": {"Vzz_1e21_V_per_m2": -2.2, "asymmetry": 0.0, "isotope": "105Pd", "quadrupole_coupling_size_MHz": 35.1, "highest_NQR_line_MHz": 10.5}, "Al": {"Vzz_1e21_V_per_m2": -1.82, "asymmetry": 0.1, "Vzz_axis": "along c", "isotope": "27Al", "quadrupole_coupling_size_MHz": 6.44, "highest_NQR_line_MHz": 1.93}}}, "structure": {"cell": {"a": 5.376, "c": 4.236}, "sites": [["U", "1a", 0, 0, 0], ["Pd", "2c", "1/3", "2/3", 0], ["Al", "3g", 0.5, 0, 0.5]], "relaxed_in": "r²SCAN", "starting_structure": "a calculated one from the Materials Project"}, "ground_state": {"method": "r²SCAN", "program": "our DFT code", "energy_above_hull_meV_per_atom": 0, "magnetic_order": "antiferromagnetic"}, "notes_on_the_results": {"notes": ["In 10²¹ V/m², Vzz comes out as +20.1 (asymmetry 0.00) at U. That isn't given as a value, since the f shell may be partly filled, and this calculation can't be relied on for which of its orbitals are filled.", "By Löwdin's projections, Al's p orbital along the axis of Vzz holds 0.87 electrons, and the two across it 0.72 each on average. These counts move charge from anions to cations, so they compare only between sites with like neighbours, and to about 0.03 electron. In our tests an imbalance of under 0.2 electron followed the gradient poorly.", "At Pd, a coarser mesh of k-points may change the gradient by up to a quarter, or by 0.04 × 10²¹ V/m² where it is small.", "The remaining notes are on the crystal's structure and ground state.", "The ground state's moments on uranium are the spins alone, without the orbital moments that spin–orbit coupling brings. The real moments on uranium, and their order, may be quite different, and in many such metals they vanish.", "Spin–orbit coupling takes the ground state's density of states at the Fermi level from 0.31 to 0.40 per eV per atom."]}, "run_times": {"this_property": ["Our DFT code, r²SCAN single point with electric field gradients, 2 runs (12 atoms, spin-polarised): 23 s (486 k-points) and 39 s (1,152 k-points) on 16 vCPUs (AMD EPYC).", "Our DFT code, r²SCAN single point (12 atoms, 486 k-points, spin-polarised): 22 s on 16 vCPUs (AMD EPYC).", "Together these used 22 vCPU-minutes."]}}